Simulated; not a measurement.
{"film": "amorphous La₂Si₂O₇", "gas": "Ar", "method": "Plane-wave PAW DFT in VASP 6.6.1, at Γ, in fixed periodic cells with one neutral molecule or atom of the gas. The learned potential PET-MAD-S 1.6, with D3, proposed the sites and paths, and chose the optimiser's steps. Any structure here was then relaxed on r²SCAN+rVV10's own forces, with a cutoff of 400 eV and VASP's standard PAW datasets for most non-metals. Those settings also gave the vibrations, and leave multiple bonds such as N₂'s about 1% too long. Energies are single points at those structures, with more accurate datasets and a cutoff of 600 eV, in r²SCAN+rVV10, rev-vdW-DF2, PBE0-D3(BJ) and r²SCAN. The last lacks long-range dispersion, and any of them may prefer another site or path than the first's. Spin is assumed to be absent. Energies have no zero-point or thermal term, unless they say so.", "cells": "The film is modelled by 6 periodic cells, with no surface, which were chosen from 8 for a low energy, a wide gap and few dangling bonds. First the learned potential PET-MAD-S 1.6 quenched them from the melt at a median of about 70 K/ps, with springs to keep hot anions from pairing. r²SCAN, in an earlier build of our DFT code, then aged each by keeping whichever of over 100 local disturbances lowered it, and r²SCAN+rVV10 relaxed it to zero stress. This case tried 5 of them, with their atoms relaxed again in VASP.", "check_against_measurements": "This case has no verdict of its own. r²SCAN+rVV10's medians, with zero-point energy, were compared with measurements by marks that were set beforehand. Plain, melt-quenched amorphous SiO₂ passes, against silica glass. For He, Ne, H₂, O₂, Ar and N₂ the barriers to diffusion are off by 0.11 eV (14%) on average, and the permeabilities, at 200 to 1,000 °C, by a factor of 5. With Kr too, the permeabilities' activation energies are off by 0.16 eV (19%). Ar's barriers are too high, and O₂'s and N₂'s too low. SiO₂ of ordinary density that was built by bond switching is too open: its permeabilities are about 30 times too high, and their activation energies just miss their mark of 25%. A looser set of four barriers to diffusion, whose real films may differ from these cells, is off by 44%, and misses its mark of 35%. He's in amorphous ZrSiO₄ is within 1%, and water's is too low by under 10% in SiO₂ and by about a quarter in porous SiCOH, but H₂'s in hydrogenated carbon is six times too high. Against membranes that probably have pores or defects, with no mark, the activation energies of He and H₂ in SiC:H are six to eight times too high, and in the most methylated SiCOH, He's is about 20% too high and CO₂'s a third of the measured one. So a deposited film may pass a gas far more easily than these cells do.", "known_errors": "These are of the barrier to permeation in r²SCAN+rVV10, with percentages of the values' mean size. A case's cells scatter by 0.42 eV (37%) on average, as a standard deviation, so a median of five is itself rough. In cells of 22 films, nearly all of light elements, eight k-points or single points in a second code (our DFT code) each moved it by under 0.01 eV (under 1%) on average. Relaxing at the final settings moved it by 0.02 eV (1%), mostly through one cell that fell by a fifth. In the learned potential, eight copies of the cell with one molecule lowered it by 0.04 eV (3%) on average, and by up to 0.12 eV, in the 20 that converged. A harder search from another seed gave the same value, to 0.03 eV, in 24 of 28 cells, a lower one in two, a higher one in one, and no path in one. ", "film_alone": {"atoms_in_a_cell": {"La": 20, "O": 70, "Si": 20}, "density_g_per_cm3": 4.71, "median_gap_at_Γ_eV": {"r²SCAN+rVV10": 4.51, "rev-vdW-DF2": 3.98, "PBE0-D3(BJ)": 6.59, "r²SCAN": 4.6}}, "definitions": "A cell's path is the lowest that was found on which the gas can go on without end, in any one direction, through the periodic film. A window is a narrow place between two voids, and a top is a maximum of the energy along a path. The barrier to permeation is the highest top's energy minus the free gas's, and is negative where the whole path lies below that. The barrier to diffusion is that top's energy minus the cell's lowest site's, for a gas that has come to equilibrium among the sites. The gas has to stay whole, with no new covalent bond, though it may bind to a metal's ion, and H₂O, NH₃, HF and H₂ to any cation. Nothing here includes pinholes, cracks, grain boundaries, pores wider than a cell or transport after a reaction, any of which can carry far more in a real film. The potential searched the windows, dropping any hop in which the gas reacts, and it alone shows that a path joins up. DFT converged those of its tops that could be the highest, and their rivals, and then relaxed to both sides of the highest. A ring is a loop of the film's bonds at that top. The gas is followed in straight lines from the top to the minima on both sides, and may cross the smallest ring well before or after the top, which counts only if that ring is still whole. A larger ring is also named if one was found around the gas at the top. A top's lowest vibration is taken for the one along the path, and is left out. The gas's vibrations are harmonic, with the film held. One whose force constant is negative or under 0.05 eV/Å² is listed as soft, and is raised to that wherever it's used. The film's strain energy is that of its atoms as they stand, with the gas taken away, minus the relaxed film's. Two of the film's atoms count as bonded up to 0.33 Å beyond their covalent radii's sum, but not a metal to a metal, Si or Ge, nor two cations that only share an edge. A bond is listed as broken or made only if their distance also changes by more than 0.5 Å.", "cells_with_a_value": 5, "doubts": ["Some of these results are doubtful; see the notes after them."], "median_barrier_to_permeation_eV": {"r²SCAN+rVV10": 2.73, "rev-vdW-DF2": 2.77, "PBE0-D3(BJ)": 2.86, "r²SCAN": 3.04}, "methods_with_dispersion_agree_on_that": {"on_the_sign": true, "spread_eV": 0.13, "as_a_percent_of_r²SCAN+rVV10's": 5}, "median_barrier_to_diffusion_eV": {"r²SCAN+rVV10": 2.45, "rev-vdW-DF2": 2.41, "PBE0-D3(BJ)": 2.32, "r²SCAN": 2.42}, "r²SCAN+rVV10's_medians_with_the_gas's_zero-point_energy_eV": {"permeation": 2.75, "diffusion": 2.46}, "rough_permeability": {"about": "By transition-state theory at each cell's highest top alone: (kT/h) × (q_top/q_gas) × exp(−E/kT) × L²/(3V) ÷ RT. E is the barrier to permeation with no zero-point energy, L the path's repeat and V the cell's volume. q_top is the partition function of the gas's vibrations there, less the lowest, and q_gas the free ideal gas's in a unit volume, both from the bottoms of their wells. Every method takes r²SCAN+rVV10's vibrations. For a dilute gas, the flux through a film is this times the difference in pressure, divided by the thickness. It leaves out other paths and tops, tunnelling, the film's own motion and any change in the film on heating. It's therefore uncertain by a power of ten at best, and by many where the barrier is high, the film is cold or the cells differ.", "median_log10_of_mol_per_m_s_Pa": {"25 °C": {"r²SCAN+rVV10": -60.7, "rev-vdW-DF2": -61.4, "PBE0-D3(BJ)": -63.3, "r²SCAN": -65.9}, "200 °C": {"r²SCAN+rVV10": -43.5, "rev-vdW-DF2": -44.0, "PBE0-D3(BJ)": -45.3, "r²SCAN": -46.8}, "400 °C": {"r²SCAN+rVV10": -34.8, "rev-vdW-DF2": -35.1, "PBE0-D3(BJ)": -36.1, "r²SCAN": -37.1}, "900 °C": {"r²SCAN+rVV10": -25.9, "rev-vdW-DF2": -26.1, "PBE0-D3(BJ)": -26.8, "r²SCAN": -27.3}}, "r²SCAN+rVV10's_in_each_cell": {"25 °C": [-58.8, -62.6, -60.7, -67.8, -54.6], "200 °C": [-42.3, -44.8, -43.5, -47.9, -39.6], "400 °C": [-34.0, -35.8, -34.8, -37.8, -32.0], "900 °C": [-25.5, -26.7, -25.9, -27.6, -24.2]}}, "by_cell": {"cell 1": {"search": "The potential tried 74 windows and relaxed 105 hops among 51 sites, in 58,690 force calls. The path repeats after 11.7 Å. DFT was run at 5 of its 9 tops, and at 6 of rival paths.", "highest_top": {"energy_above_the_free_gas_eV": {"r²SCAN+rVV10": 2.61, "rev-vdW-DF2": 2.69, "PBE0-D3(BJ)": 2.56, "r²SCAN": 2.89}, "r²SCAN+rVV10": {"it_is": "a converged saddle", "zero-point_energy_above_the_free_gas's_eV": 0.03, "gas's_wavenumbers_per_cm": [170, 320], "nearest_contacts_Å": "Ar···La 2.68, Ar···O 2.69, Ar···O 2.74, Ar···O 2.75, Ar···O 2.75, Ar···Si 2.79", "gas's_Bader_charge": -0.02, "from_its_centre_to_the_untouched_film's_nearest_atom_Å": 1.73, "film's_largest_move_Å": "O 1.50", "film's_strain_energy_eV": 1.58, "film's_bonds_changed": {"broken": {"La–O": 4}, "made": {"La–O": 4}}, "film's_atoms_within_4_Å_of_that_centre": "La -0.58 0.44 2.58; O 0.46 -1.93 -1.81; O 1.45 2.24 -0.62; O -1.63 -0.32 -2.19; O 0.90 0.56 -2.54; Si -0.14 -0.73 -2.69; O -1.18 -2.20 1.46; O 2.27 0.55 1.77; Si 0.70 2.13 -2.05; O 2.76 -1.63 0.70; O -0.87 2.42 -2.28; Si 2.44 -1.08 2.21; O -2.98 1.67 0.64; La 3.40 0.65 -0.60; O 1.12 -1.18 3.19; La -1.19 -3.32 -0.70; La -3.65 0.11 -1.04; O 0.73 2.29 3.08; Si -2.69 -2.04 2.03; O 0.88 -3.88 0.30"}}, "barrier_to_diffusion_eV": {"r²SCAN+rVV10": 1.97, "rev-vdW-DF2": 1.89, "PBE0-D3(BJ)": 1.91, "r²SCAN": 1.95}, "the_step_across_that_top_in_r²SCAN+rVV10": {"gas's_move_Å": 2.2, "film's_largest_move_Å": 1.1, "smallest_ring_found_that_the_gas_passes_through": "La₃Si₂O₅", "top_above_the_minima_on_its_two_sides,_at_the_relaxations'_settings_eV": [0.36, 0.35]}}, "cell 2": {"search": "The potential tried 73 windows and relaxed 83 hops among 49 sites, in 44,819 force calls. The path repeats after 11.1 Å. DFT was run at 1 of its 4 tops, and at 8 of rival paths.", "highest_top": {"energy_above_the_free_gas_eV": {"r²SCAN+rVV10": 2.82, "rev-vdW-DF2": 2.86, "PBE0-D3(BJ)": 2.86, "r²SCAN": 3.12}, "r²SCAN+rVV10": {"it_is": "a converged saddle", "zero-point_energy_above_the_free_gas's_eV": 0.04, "gas's_wavenumbers_per_cm": [260, 310], "nearest_contacts_Å": "Ar···O 2.49, Ar···O 2.63, Ar···Si 2.64, Ar···O 2.65, Ar···O 2.66, Ar···O 2.71", "gas's_Bader_charge": -0.03, "from_its_centre_to_the_untouched_film's_nearest_atom_Å": 1.89, "film's_largest_move_Å": "O 0.61", "film's_strain_energy_eV": 1.13, "film's_bonds_changed": {"broken": {"La–O": 1}, "made": {"La–O": 2}}, "film's_atoms_within_4_Å_of_that_centre": "O 0.56 -2.10 1.21; O -2.33 1.11 -0.48; Si -0.86 -1.65 1.88; O 2.03 1.34 1.06; O 1.98 0.92 -1.51; O -2.19 -1.31 0.92; La -0.78 1.26 -2.36; Si 1.82 2.09 -0.40; O 0.40 2.81 -0.55; O -1.64 -1.21 -2.29; Si -3.09 -0.08 0.29; La 2.93 -1.05 0.34; O -0.76 -0.49 3.00; O 2.14 -2.79 -1.27; La 0.34 -2.36 -2.88"}}, "barrier_to_diffusion_eV": {"r²SCAN+rVV10": 2.45, "rev-vdW-DF2": 2.41, "PBE0-D3(BJ)": 2.32, "r²SCAN": 2.42}, "the_step_across_that_top_in_r²SCAN+rVV10": {"gas's_move_Å": 5.7, "film's_largest_move_Å": 1.1, "smallest_ring_found_that_the_gas_passes_through": "La₂Si₂O₄", "top_above_the_minima_on_its_two_sides,_at_the_relaxations'_settings_eV": [2.37, 1.22]}}, "cell 3": {"search": "The potential tried 74 windows and relaxed 104 hops among 48 sites, in 66,439 force calls. The path repeats after 12.1 Å. DFT was run at 1 of its 5 tops, and at 11 of rival paths.", "highest_top": {"energy_above_the_free_gas_eV": {"r²SCAN+rVV10": 2.73, "rev-vdW-DF2": 2.77, "PBE0-D3(BJ)": 2.94, "r²SCAN": 3.04}, "r²SCAN+rVV10": {"it_is": "the highest of a few structures that were relaxed across the path, as no saddle converged near the proposed one", "zero-point_energy_above_the_free_gas's_eV": 0.03, "gas's_wavenumbers_per_cm": [180, 250], "nearest_contacts_Å": "Ar···O 2.69, Ar···O 2.72, Ar···O 2.85, Ar···La 2.93, Ar···O 2.93, Ar···La 2.98", "gas's_Bader_charge": -0.02, "from_its_centre_to_the_untouched_film's_nearest_atom_Å": 1.72, "film's_largest_move_Å": "O 1.48", "film's_strain_energy_eV": 2.02, "film's_bonds_changed": {"broken": {"La–O": 6}, "made": {"La–O": 5}}, "film's_atoms_within_4_Å_of_that_centre": "O -1.72 0.90 -1.85; O 0.49 0.36 2.65; O 1.38 -1.57 -1.95; La 2.32 -0.89 1.55; O 2.83 0.39 -0.67; La -1.73 2.41 -0.26; La -1.09 -1.43 -2.41; O -1.76 -2.47 -0.05; O -0.13 -2.31 1.96; La -1.61 -0.52 2.81; O 0.04 2.87 1.81; Si -0.82 -3.36 0.95; O -2.66 1.45 2.01; Si 0.48 1.92 3.10; La 2.34 0.39 -3.07; Si 2.68 -2.47 -1.62"}}, "barrier_to_diffusion_eV": {"r²SCAN+rVV10": 2.88, "rev-vdW-DF2": 2.81, "PBE0-D3(BJ)": 3.0, "r²SCAN": 2.9}}, "cell 4": {"search": "The potential tried 74 windows and relaxed 112 hops among 58 sites, in 52,451 force calls. The path repeats after 15.9 Å. DFT was run at 4 of its 7 tops, and at 10 of rival paths.", "highest_top": {"energy_above_the_free_gas_eV": {"r²SCAN+rVV10": 3.16, "rev-vdW-DF2": 3.26, "PBE0-D3(BJ)": 3.02, "r²SCAN": 3.43}, "r²SCAN+rVV10": {"it_is": "a converged saddle", "zero-point_energy_above_the_free_gas's_eV": 0.03, "gas's_wavenumbers_per_cm": [170, 300], "nearest_contacts_Å": "Ar···Si 2.64, Ar···O 2.67, Ar···O 2.68, Ar···O 2.69, Ar···O 2.69, Ar···Si 2.73", "gas's_Bader_charge": -0.04, "from_its_centre_to_the_untouched_film's_nearest_atom_Å": 1.58, "film's_largest_move_Å": "O 1.49", "film's_strain_energy_eV": 1.88, "film's_bonds_changed": {"broken": {"La–O": 2}, "made": {"La–O": 4}}, "film's_atoms_within_4_Å_of_that_centre": "Si -1.29 1.19 -1.97; O -2.34 0.08 -1.28; O 0.42 -1.65 2.06; O -0.88 2.36 -0.95; O 2.03 -1.77 -0.09; Si 1.96 -1.28 1.42; O 2.21 0.29 1.74; O -0.18 0.31 -2.81; O -0.58 0.72 2.70; Si -0.87 -0.86 2.79; La 0.96 -2.40 -1.94; La -1.52 2.50 1.38; O -2.30 -1.28 2.18; O -1.48 -2.44 -2.15; Si -2.65 -1.36 -2.03; La 3.09 2.05 0.44; O 3.37 0.64 -1.52"}}, "barrier_to_diffusion_eV": {"r²SCAN+rVV10": 3.03, "rev-vdW-DF2": 3.01, "PBE0-D3(BJ)": 2.83, "r²SCAN": 3.0}, "the_step_across_that_top_in_r²SCAN+rVV10": {"gas's_move_Å": 4.7, "film's_largest_move_Å": 1.7, "smallest_ring_found_that_the_gas_passes_through": "La₂Si₃O₅", "larger_ring_found_around_the_gas_at_the_top": "La₂Si₄O₆", "top_above_the_minima_on_its_two_sides,_at_the_relaxations'_settings_eV": [3.05, 0.17]}}, "cell 5": {"search": "The potential tried 74 windows and relaxed 85 hops among 71 sites, in 46,012 force calls. The path repeats after 16.4 Å. DFT was run at 4 of its 7 tops, and at 4 of rival paths.", "highest_top": {"energy_above_the_free_gas_eV": {"r²SCAN+rVV10": 2.38, "rev-vdW-DF2": 2.55, "PBE0-D3(BJ)": 2.18, "r²SCAN": 2.65}, "r²SCAN+rVV10": {"it_is": "a converged saddle", "zero-point_energy_above_the_free_gas's_eV": 0.03, "gas's_wavenumbers_per_cm": [180, 270], "nearest_contacts_Å": "Ar···O 2.60, Ar···O 2.72, Ar···O 2.81, Ar···La 2.86, Ar···La 2.87, Ar···O 3.05", "gas's_Bader_charge": -0.01, "from_its_centre_to_the_untouched_film's_nearest_atom_Å": 1.68, "film's_largest_move_Å": "O 1.58", "film's_strain_energy_eV": 1.7, "film's_bonds_changed": {"broken": {"La–O": 9}, "made": {"La–O": 9}}, "film's_atoms_within_4_Å_of_that_centre": "O 1.17 -2.16 0.84; O 0.29 1.71 -2.09; O -1.45 1.68 1.72; La 1.17 -0.49 2.56; La -0.72 -0.78 -2.67; O -1.17 -0.91 2.66; La -1.16 2.82 -0.46; O -2.49 1.09 -1.58; O 1.39 -1.95 -2.16; Si -2.13 0.39 2.41; O 1.40 1.94 2.28; O 3.19 -0.48 1.24; O -1.24 -2.87 -1.62; Si 1.60 1.33 -2.87; O 2.78 0.50 -2.20; La 3.41 -1.26 -0.87; O 1.41 3.51 -0.04; O -3.55 -0.01 1.70; Si 1.40 3.38 1.56"}}, "barrier_to_diffusion_eV": {"r²SCAN+rVV10": 1.84, "rev-vdW-DF2": 1.87, "PBE0-D3(BJ)": 1.7, "r²SCAN": 1.82}, "the_step_across_that_top_in_r²SCAN+rVV10": {"gas's_move_Å": 4.2, "film's_largest_move_Å": 1.9, "smallest_ring_found_that_the_gas_passes_through": "La₄SiO₅", "top_above_the_minima_on_its_two_sides,_at_the_relaxations'_settings_eV": [1.58, 0.04]}}}, "notes_on_the_results": {"doubts": ["The relaxations from the two sides of cell 3's highest top ended in about the same place, so DFT hasn't shown what it joins.", "In cell 4, r²SCAN+rVV10 confirmed no saddle at 1 of the path's tops, and slid well aside and below the proposal there, so the value may be too low.", "In cell 5, r²SCAN+rVV10 confirmed no saddle at 1 of the path's tops, and slid well aside and below the proposal there, so the value may be too low."]}, "run_times": ["r²SCAN+rVV10 relaxation and vibrations of the free gas, in VASP (1 atoms): 98 s on 16 vCPUs (Intel Xeon).", "single points in r²SCAN+rVV10, then rev-vdW-DF2, then r²SCAN, then PBE0-D3(BJ), in VASP, 16 runs (1 to 111 atoms): 177 to 8,290 s each on 16 vCPUs (AMD EPYC, Intel Xeon).", "r²SCAN+rVV10 relaxation of the film alone, in VASP, 12 runs (110 atoms): 386 to 5,981 s each on 16 vCPUs (AMD EPYC, Intel Xeon).", "the search for sites and paths with the learned potential PET-MAD-S 1.6, 5 runs (111 atoms): 6,042 to 10,078 s each on 16 vCPUs (AMD EPYC).", "r²SCAN+rVV10 relaxation of the gas at a site, in VASP, 13 runs (111 atoms): 485 to 2,407 s each on 16 vCPUs (AMD EPYC, Intel Xeon).", "r²SCAN+rVV10 search for the saddle at a top, in VASP, 52 runs (111 atoms): 838 to 23,017 s each on 16 vCPUs (AMD EPYC, Intel Xeon).", "r²SCAN+rVV10 second search for a saddle, with the electrons converged to 1e-7 eV, in VASP, 9 runs (111 atoms): 1,043 to 12,787 s each on 16 vCPUs (AMD EPYC, Intel Xeon).", "r²SCAN+rVV10 relaxations from both sides of the highest top, in VASP, 5 runs (111 atoms): 2,109 to 17,850 s each on 16 vCPUs (AMD EPYC, Intel Xeon).", "single points in r²SCAN+rVV10, in VASP, 10 runs (110 atoms): 557 to 4,708 s each on 16 vCPUs (AMD EPYC, Intel Xeon).", "r²SCAN+rVV10 vibrations of the gas in the held film, in VASP, 10 runs (111 atoms): 871 to 1,953 s each on 16 vCPUs (AMD EPYC).", "a search for the saddle at a top, in VASP, with no result as it passed its time limit, 2 runs: 28,804 s each on 16 vCPUs (AMD EPYC, Intel Xeon).", "r²SCAN+rVV10 search for the saddle at a top, in VASP, 2 runs (111 atoms): 1,903 to 5,770 s each on 32 vCPUs (AMD EPYC, Intel Xeon)."]}